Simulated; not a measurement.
{"series": "XPS lines: the dangling bonds of one stack, in a stack of SiO₂ on GaN(1-100)", "what_changes": "its site. The atom with the hole differs too, as each member says", "about": "These values are gathered from the members' own records, and the series may have further members that aren't given here. A pair of members is compared in the methods that have both. The methods disagree on it if two put it in opposite orders, each by more than any stated margin, and it's otherwise too close to tell if one is within that margin. Signs are counted likewise. A percentage is null where the mean size is within the margin. Agreement between methods doesn't show that they're right.", "quantities": [{"quantity": "the change that the defect makes in an atom's Ga 2p binding energy, in eV, with the defect in charge 0", "methods_and_checks": ["XPS binding energies by ΔSCF in VASP 6.6.1, with plane waves to 420 eV and PAW potentials, in the screened hybrid HSE06, the meta-GGA r²SCAN and the GGA PBEsol, each self-consistent. A binding energy is the total energy with one core electron taken from one atom, less the ground state's, with the atoms held. The valence electrons relax about the hole. The hole is spherical and has no spin, and the other core electrons are frozen, so there are no multiplets, spin–orbit splittings, satellites or widths. The structures were relaxed beforehand in our DFT code's HSE06. The runs have the one k-point (¼, ¼, ¼). The electron leaves the cell, and the hole's periodic images are removed by this study's own solution of Komsa and Pasquarello's model, with the layers' calculated optical permittivities. That leaves a lone hole at its nearest interface, with the thick layer on each side going on for ever, and with any layer of under 8.5 Å between them as it is. No layer has free carriers. The defect has the lowest form that a search found near its site, from starts that were built by rule or proposed by learned potentials. It's named as it was built, and its bonds show what it became. Only a few of the added and near atoms have a hole. Most near ones were picked for a bond to an added atom or for the largest change of their potential in our DFT code, so they aren't typical. Each charge has the spin that a search for lower electronic states found in our DFT code, and keeps it with the hole. Of the charges that stayed at the defect, those given are up to three that HSE06 has lowest as the Fermi level crosses the gap of GaN, with the one at its top, and the neutral one of a bare O vacancy. None under −4 was tried, and those over +4 only for some impurities and added protons. The defect's own images are removed by that model too, with static permittivities, and its cell is lined up with the clean stack at the far atoms. Each binding energy is calculated as a difference from the same line in a gas. A shift uses no measured value. The valence edge of GaN is its bulk's, at the layer's middle in the clean stack, in each functional's own bands, and a crystal's includes spin–orbit coupling. Its distance from this cell's last filled level is our DFT code's, with r²SCAN's for PBEsol. A measurement from the Fermi level is higher by that level's height over the edge. Against measurements, this study's HSE06 values (r²SCAN's at metals) were off on average by 0.32 eV (28.4%) in 55 shifts of atoms at interfaces or defects (with the right sign in 50 of the 51 of 0.3 eV or more), 0.33 eV (12.1%) in 16 shifts between layers (with the right sign in 16 of the 16 of 0.3 eV or more) and 0.42 eV (42% of a typical shift of 1 eV) in 38 lines counted from another element's or from a metal's Fermi level. Our marks are 25% with nine right signs in ten for each of the first two groups, and 0.5 eV for the third. By those, the first misses. Without GeO₂'s values, whose miss led us to change Ge's PAW file, the first group was 0.29 eV (26.6%) off, and the first misses. 49 more measured values have no calculated one. A measured peak's assignment to a bonding is itself often inferred, and some were measured on another shell, as Ga's and Ge's 3d. Of the shifts in the first two groups, Ga's 6 were 0.39 eV (55%) off, too small. As a test of the frozen core, HSE06's shifts between gas molecules were set against all-electron ΔSCF in PySCF: Ga 2p was, on average over 2 shifts, 0.08 eV (5%) too large. Each value is one atom's, in one small model, and atoms of one bonding differ by a few tenths of an eV in a glass. The core is frozen but for the hole."], "members": [{"member": "a dangling bond on Ga, backed by three N (built at H161), 0.6 Å into the GaN from interface 1: Ga149, 0.0 Å from the defect's centre, with bonds to three N", "HSE06": 0.18, "r²SCAN": 0.12, "PBEsol": 0.12}, {"member": "a dangling bond on Ga, backed by three N (built at H163), 0.7 Å into the GaN from interface 2: Ga10, 0.0 Å from the defect's centre, with bonds to three N", "HSE06": 0.11, "r²SCAN": 0.05, "PBEsol": 0.06}, {"member": "a dangling bond on N, backed by three Ga (built at H162), 1.0 Å into the GaN from interface 1: Ga157, 1.9 Å from the defect's centre, with bonds to three N and one O", "HSE06": -0.05}], "agreement": {"margin": 0.1, "all methods": {"on_each_member's_sign": {"agree": 1, "disagree": 0, "too_close_to_tell": 1}, "on_each_pair's_order": {"agree": 0, "disagree": 0, "too_close_to_tell": 1}}, "r²SCAN against HSE06": {"on_each_member's_sign": {"agree": 1, "disagree": 0, "too_close_to_tell": 1}, "on_each_pair's_order": {"agree": 0, "disagree": 0, "too_close_to_tell": 1}, "mean_difference": -0.06, "mean_absolute_difference_as_percent_of_the_mean_size": 41.4, "mean_absolute_difference_in_changes_between_members_as_percent_of_their_mean_size": null}, "PBEsol against HSE06": {"on_each_member's_sign": {"agree": 1, "disagree": 0, "too_close_to_tell": 1}, "on_each_pair's_order": {"agree": 0, "disagree": 0, "too_close_to_tell": 1}, "mean_difference": -0.055, "mean_absolute_difference_as_percent_of_the_mean_size": 37.9, "mean_absolute_difference_in_changes_between_members_as_percent_of_their_mean_size": null}}}, {"quantity": "the change that the defect makes in an atom's N 1s binding energy, in eV, with the defect in charge 0", "methods_and_checks": ["XPS binding energies by ΔSCF in VASP 6.6.1, with plane waves to 420 eV and PAW potentials, in the screened hybrid HSE06, the meta-GGA r²SCAN and the GGA PBEsol, each self-consistent. A binding energy is the total energy with one core electron taken from one atom, less the ground state's, with the atoms held. The valence electrons relax about the hole. The hole is spherical and has no spin, and the other core electrons are frozen, so there are no multiplets, spin–orbit splittings, satellites or widths. The structures were relaxed beforehand in our DFT code's HSE06. The runs have the one k-point (¼, ¼, ¼). The electron leaves the cell, and the hole's periodic images are removed by this study's own solution of Komsa and Pasquarello's model, with the layers' calculated optical permittivities. That leaves a lone hole at its nearest interface, with the thick layer on each side going on for ever, and with any layer of under 8.5 Å between them as it is. No layer has free carriers. The defect has the lowest form that a search found near its site, from starts that were built by rule or proposed by learned potentials. It's named as it was built, and its bonds show what it became. Only a few of the added and near atoms have a hole. Most near ones were picked for a bond to an added atom or for the largest change of their potential in our DFT code, so they aren't typical. Each charge has the spin that a search for lower electronic states found in our DFT code, and keeps it with the hole. Of the charges that stayed at the defect, those given are up to three that HSE06 has lowest as the Fermi level crosses the gap of GaN, with the one at its top, and the neutral one of a bare O vacancy. None under −4 was tried, and those over +4 only for some impurities and added protons. The defect's own images are removed by that model too, with static permittivities, and its cell is lined up with the clean stack at the far atoms. Each binding energy is calculated as a difference from the same line in a gas, and put on an absolute scale by the measured N 1s at 405.56 eV in NH₃ (as given in Huang, J. Chem. Theory Comput., 20, 7990, 2024). A shift uses no measured value. The valence edge of GaN is its bulk's, at the layer's middle in the clean stack, in each functional's own bands, and a crystal's includes spin–orbit coupling. Its distance from this cell's last filled level is our DFT code's, with r²SCAN's for PBEsol. A measurement from the Fermi level is higher by that level's height over the edge. Against measurements, this study's HSE06 values (r²SCAN's at metals) were off on average by 0.32 eV (28.4%) in 55 shifts of atoms at interfaces or defects (with the right sign in 50 of the 51 of 0.3 eV or more), 0.33 eV (12.1%) in 16 shifts between layers (with the right sign in 16 of the 16 of 0.3 eV or more) and 0.42 eV (42% of a typical shift of 1 eV) in 38 lines counted from another element's or from a metal's Fermi level. Our marks are 25% with nine right signs in ten for each of the first two groups, and 0.5 eV for the third. By those, the first misses. Without GeO₂'s values, whose miss led us to change Ge's PAW file, the first group was 0.29 eV (26.6%) off, and the first misses. 49 more measured values have no calculated one. A measured peak's assignment to a bonding is itself often inferred, and some were measured on another shell, as Ga's and Ge's 3d. As a test of the frozen core, HSE06's shifts between gas molecules were set against all-electron ΔSCF in PySCF: N 1s was, on average over 5 shifts, 0.07 eV (2%) off. Each value is one atom's, in one small model, and atoms of one bonding differ by a few tenths of an eV in a glass. The core is frozen but for the hole."], "members": [{"member": "a dangling bond on Ga, backed by three N (built at H161), 0.6 Å into the GaN from interface 1: N151, 2.0 Å from the defect's centre, with bonds to three Ga and one Si", "HSE06": -0.08, "r²SCAN": -0.08, "PBEsol": -0.06}, {"member": "a dangling bond on Ga, backed by three N (built at H163), 0.7 Å into the GaN from interface 2: N12, 2.0 Å from the defect's centre, with bonds to three Ga and one Si", "HSE06": -0.05, "r²SCAN": -0.05, "PBEsol": -0.03}], "agreement": {"margin": 0.1, "all methods": {"on_each_member's_sign": {"agree": 0, "disagree": 0, "too_close_to_tell": 2}, "on_each_pair's_order": {"agree": 0, "disagree": 0, "too_close_to_tell": 1}}, "r²SCAN against HSE06": {"on_each_member's_sign": {"agree": 0, "disagree": 0, "too_close_to_tell": 2}, "on_each_pair's_order": {"agree": 0, "disagree": 0, "too_close_to_tell": 1}, "mean_difference": 0.0, "mean_absolute_difference_as_percent_of_the_mean_size": null, "mean_absolute_difference_in_changes_between_members_as_percent_of_their_mean_size": null}, "PBEsol against HSE06": {"on_each_member's_sign": {"agree": 0, "disagree": 0, "too_close_to_tell": 2}, "on_each_pair's_order": {"agree": 0, "disagree": 0, "too_close_to_tell": 1}, "mean_difference": 0.02, "mean_absolute_difference_as_percent_of_the_mean_size": null, "mean_absolute_difference_in_changes_between_members_as_percent_of_their_mean_size": null}}}, {"quantity": "the change that the defect makes in an atom's Ga 2p binding energy, in eV, with the defect in charge +1", "methods_and_checks": ["XPS binding energies by ΔSCF in VASP 6.6.1, with plane waves to 420 eV and PAW potentials, in the screened hybrid HSE06, the meta-GGA r²SCAN and the GGA PBEsol, each self-consistent. A binding energy is the total energy with one core electron taken from one atom, less the ground state's, with the atoms held. The valence electrons relax about the hole. The hole is spherical and has no spin, and the other core electrons are frozen, so there are no multiplets, spin–orbit splittings, satellites or widths. The structures were relaxed beforehand in our DFT code's HSE06. The runs have the one k-point (¼, ¼, ¼). The electron leaves the cell, and the hole's periodic images are removed by this study's own solution of Komsa and Pasquarello's model, with the layers' calculated optical permittivities. That leaves a lone hole at its nearest interface, with the thick layer on each side going on for ever, and with any layer of under 8.5 Å between them as it is. No layer has free carriers. The defect has the lowest form that a search found near its site, from starts that were built by rule or proposed by learned potentials. It's named as it was built, and its bonds show what it became. Only a few of the added and near atoms have a hole. Most near ones were picked for a bond to an added atom or for the largest change of their potential in our DFT code, so they aren't typical. Each charge has the spin that a search for lower electronic states found in our DFT code, and keeps it with the hole. Of the charges that stayed at the defect, those given are up to three that HSE06 has lowest as the Fermi level crosses the gap of GaN, with the one at its top, and the neutral one of a bare O vacancy. None under −4 was tried, and those over +4 only for some impurities and added protons. The defect's own images are removed by that model too, with static permittivities, and its cell is lined up with the clean stack at the far atoms. Each binding energy is calculated as a difference from the same line in a gas. A shift uses no measured value. The valence edge of GaN is its bulk's, at the layer's middle in the clean stack, in each functional's own bands, and a crystal's includes spin–orbit coupling. Its distance from this cell's last filled level is our DFT code's, with r²SCAN's for PBEsol. A measurement from the Fermi level is higher by that level's height over the edge. Against measurements, this study's HSE06 values (r²SCAN's at metals) were off on average by 0.32 eV (28.4%) in 55 shifts of atoms at interfaces or defects (with the right sign in 50 of the 51 of 0.3 eV or more), 0.33 eV (12.1%) in 16 shifts between layers (with the right sign in 16 of the 16 of 0.3 eV or more) and 0.42 eV (42% of a typical shift of 1 eV) in 38 lines counted from another element's or from a metal's Fermi level. Our marks are 25% with nine right signs in ten for each of the first two groups, and 0.5 eV for the third. By those, the first misses. Without GeO₂'s values, whose miss led us to change Ge's PAW file, the first group was 0.29 eV (26.6%) off, and the first misses. 49 more measured values have no calculated one. A measured peak's assignment to a bonding is itself often inferred, and some were measured on another shell, as Ga's and Ge's 3d. Of the shifts in the first two groups, Ga's 6 were 0.39 eV (55%) off, too small. As a test of the frozen core, HSE06's shifts between gas molecules were set against all-electron ΔSCF in PySCF: Ga 2p was, on average over 2 shifts, 0.08 eV (5%) too large. Each value is one atom's, in one small model, and atoms of one bonding differ by a few tenths of an eV in a glass. The core is frozen but for the hole."], "members": [{"member": "a dangling bond on Ga, backed by three N (built at H161), 1.0 Å into the GaN from interface 1: Ga149, 0.0 Å from the defect's centre, with bonds to three N", "HSE06": 2.15, "r²SCAN": 1.97, "PBEsol": 1.85}, {"member": "a dangling bond on Ga, backed by three N (built at H163), 1.0 Å into the GaN from interface 2: Ga10, 0.0 Å from the defect's centre, with bonds to three N", "HSE06": 2.09, "r²SCAN": 1.91, "PBEsol": 1.79}], "agreement": {"margin": 0.1, "all methods": {"on_each_member's_sign": {"agree": 2, "disagree": 0}, "on_each_pair's_order": {"agree": 0, "disagree": 0, "too_close_to_tell": 1}}, "r²SCAN against HSE06": {"on_each_member's_sign": {"agree": 2, "disagree": 0}, "on_each_pair's_order": {"agree": 0, "disagree": 0, "too_close_to_tell": 1}, "mean_difference": -0.18, "mean_absolute_difference_as_percent_of_the_mean_size": 8.5, "mean_absolute_difference_in_changes_between_members_as_percent_of_their_mean_size": null}, "PBEsol against HSE06": {"on_each_member's_sign": {"agree": 2, "disagree": 0}, "on_each_pair's_order": {"agree": 0, "disagree": 0, "too_close_to_tell": 1}, "mean_difference": -0.3, "mean_absolute_difference_as_percent_of_the_mean_size": 14.2, "mean_absolute_difference_in_changes_between_members_as_percent_of_their_mean_size": null}}}, {"quantity": "the change that the defect makes in an atom's N 1s binding energy, in eV, with the defect in charge +1", "methods_and_checks": ["XPS binding energies by ΔSCF in VASP 6.6.1, with plane waves to 420 eV and PAW potentials, in the screened hybrid HSE06, the meta-GGA r²SCAN and the GGA PBEsol, each self-consistent. A binding energy is the total energy with one core electron taken from one atom, less the ground state's, with the atoms held. The valence electrons relax about the hole. The hole is spherical and has no spin, and the other core electrons are frozen, so there are no multiplets, spin–orbit splittings, satellites or widths. The structures were relaxed beforehand in our DFT code's HSE06. The runs have the one k-point (¼, ¼, ¼). The electron leaves the cell, and the hole's periodic images are removed by this study's own solution of Komsa and Pasquarello's model, with the layers' calculated optical permittivities. That leaves a lone hole at its nearest interface, with the thick layer on each side going on for ever, and with any layer of under 8.5 Å between them as it is. No layer has free carriers. The defect has the lowest form that a search found near its site, from starts that were built by rule or proposed by learned potentials. It's named as it was built, and its bonds show what it became. Only a few of the added and near atoms have a hole. Most near ones were picked for a bond to an added atom or for the largest change of their potential in our DFT code, so they aren't typical. Each charge has the spin that a search for lower electronic states found in our DFT code, and keeps it with the hole. Of the charges that stayed at the defect, those given are up to three that HSE06 has lowest as the Fermi level crosses the gap of GaN, with the one at its top, and the neutral one of a bare O vacancy. None under −4 was tried, and those over +4 only for some impurities and added protons. The defect's own images are removed by that model too, with static permittivities, and its cell is lined up with the clean stack at the far atoms. Each binding energy is calculated as a difference from the same line in a gas, and put on an absolute scale by the measured N 1s at 405.56 eV in NH₃ (as given in Huang, J. Chem. Theory Comput., 20, 7990, 2024). A shift uses no measured value. The valence edge of GaN is its bulk's, at the layer's middle in the clean stack, in each functional's own bands, and a crystal's includes spin–orbit coupling. Its distance from this cell's last filled level is our DFT code's, with r²SCAN's for PBEsol. A measurement from the Fermi level is higher by that level's height over the edge. Against measurements, this study's HSE06 values (r²SCAN's at metals) were off on average by 0.32 eV (28.4%) in 55 shifts of atoms at interfaces or defects (with the right sign in 50 of the 51 of 0.3 eV or more), 0.33 eV (12.1%) in 16 shifts between layers (with the right sign in 16 of the 16 of 0.3 eV or more) and 0.42 eV (42% of a typical shift of 1 eV) in 38 lines counted from another element's or from a metal's Fermi level. Our marks are 25% with nine right signs in ten for each of the first two groups, and 0.5 eV for the third. By those, the first misses. Without GeO₂'s values, whose miss led us to change Ge's PAW file, the first group was 0.29 eV (26.6%) off, and the first misses. 49 more measured values have no calculated one. A measured peak's assignment to a bonding is itself often inferred, and some were measured on another shell, as Ga's and Ge's 3d. As a test of the frozen core, HSE06's shifts between gas molecules were set against all-electron ΔSCF in PySCF: N 1s was, on average over 5 shifts, 0.07 eV (2%) off. Each value is one atom's, in one small model, and atoms of one bonding differ by a few tenths of an eV in a glass. The core is frozen but for the hole."], "members": [{"member": "a dangling bond on Ga, backed by three N (built at H161), 1.0 Å into the GaN from interface 1: N151, 1.9 Å from the defect's centre, with bonds to three Ga and one Si", "HSE06": 1.09, "r²SCAN": 1.04, "PBEsol": 0.99}, {"member": "a dangling bond on Ga, backed by three N (built at H163), 1.0 Å into the GaN from interface 2: N12, 1.9 Å from the defect's centre, with bonds to three Ga and one Si", "HSE06": 1.12, "r²SCAN": 1.08, "PBEsol": 1.02}], "agreement": {"margin": 0.1, "all methods": {"on_each_member's_sign": {"agree": 2, "disagree": 0}, "on_each_pair's_order": {"agree": 0, "disagree": 0, "too_close_to_tell": 1}}, "r²SCAN against HSE06": {"on_each_member's_sign": {"agree": 2, "disagree": 0}, "on_each_pair's_order": {"agree": 0, "disagree": 0, "too_close_to_tell": 1}, "mean_difference": -0.045, "mean_absolute_difference_as_percent_of_the_mean_size": 4.1, "mean_absolute_difference_in_changes_between_members_as_percent_of_their_mean_size": null}, "PBEsol against HSE06": {"on_each_member's_sign": {"agree": 2, "disagree": 0}, "on_each_pair's_order": {"agree": 0, "disagree": 0, "too_close_to_tell": 1}, "mean_difference": -0.1, "mean_absolute_difference_as_percent_of_the_mean_size": 9.0, "mean_absolute_difference_in_changes_between_members_as_percent_of_their_mean_size": null}}}]}